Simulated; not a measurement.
{"material": "ZrO2 with Zn on 3.12% of the cation sites and compensating vacancies on 1.56% of the O sites, as a (111) film at +2% biaxial strain", "wanted": "its permittivity, stiffness and piezoelectric constants", "series": ["ZrO2 with 1 X on cation sites and 1 anion vacancy, in a cell of 32 formula units, as a (111) film at +2% strain: the element X changes", "ZrO2 with 1 Zn on cation sites and 1 anion vacancy, in a cell of 32 formula units, as a (111) film: the strain changes"], "method": "Plane-wave PAW DFT in our DFT code, at 0 K, in a neutral periodic cell of 32 formula units, Zr31ZnO63, with a smooth cutoff centred at 570 eV (510 in HSE06). Structures were searched with the learned potential PET-MAD, and relaxed on the forces of r²SCAN+rVV10. The cations are in one fixed quasi-random arrangement. Vacancies and guest anions are on the lowest sites that a search of each stress-free phase found. The search for the tetragonal phase leans against forms in which Hf and Zr lose their eighth bond, so such a form can lie lower. The film is a bulk cell with no surfaces, whose plane is held at this strain from the same composition's stress-free polar phase (positive is tensile). It can stretch and shear out of that plane. The other phases are clamped to that plane, each in the lowest of the orientations that fit it best. One that wasn't found may last in an orientation that fits less well. Values in r²SCAN, PBEsol and LDA are each relaxed again in that functional, on its own lattice. Gaps are between the last filled and the first empty level on four k-points that include Γ, after a search for lower electronic states, and HSE06's are on the r²SCAN+rVV10 structures. Optical permittivities and Born charges are by perturbation theory, on k-points that our DFT code refines. The ions' harmonic response, the stiffness and the Berry phases are by finite differences on the k-point (¼, ¼, ¼).", "definitions": "Permittivities are relative and at fixed strain, stiffnesses are at fixed field, and piezoelectric constants are the proper ones. All are those of one domain, with no part from moving walls, hopping defects or a change of phase. Axes 1, 2 and 3 are x, y and z, which lie along or near each cell's a, b and c. In the polar phase a is the long axis, and c points along the polarisation as counted from the fluorite structure. The tetragonal phase has a cell like the fluorite's, and its fourfold axis is that of its largest shift, which is usually a. d33f is along the normal of the film, with the plane across it clamped. A mean is a third of the trace. Stiffnesses are the slopes of the stress in the strained state, and C13 is that of σ3. The effective polar frequency is that at which one vibration with all the Born charges' strength would give the ions' part of the permittivity. The shifts are means along axis 3, for a field or a strain along it, and linearity is tested only there. Coordinations are Hoppe's effective ones.", "known_errors": ["Mean errors of r²SCAN+rVV10 against measurements at room temperature, with marks that were set beforehand: monoclinic and polar fluorites' static permittivity, 17% on 4 values (mark 25%); bulk yttria-stabilised zirconia's static permittivity, 21% on 4 values (mark 20%) and 44% on 1 change with doping, which misses; doped tetragonal and cubic films' static permittivity, 41% on 6 values (mark 25%), which misses; yttria-stabilised zirconia's optical permittivity, 9% on 1 value (mark 10%).", "For HfO2 and its alloys alone, the sizes were off by these amounts: static permittivity −31 to +145% (8 values).", "For ZrO2 and its alloys alone, the sizes were off by these amounts: static permittivity −11 to +27% (6 values); optical permittivity +9% (1 value).", "Laboratories differ by up to about half on these permittivities. Stiffnesses, piezoelectric constants, strained films and uncompensated vacancies weren't checked against measurements.", "Against denser k-meshes, in one or two doped cells, the semilocal permittivities, stiffnesses and e33 moved by 0.2% at most, and the shears' e by under 2%, but the one k-point splits tetragonal HfO2's two equal principal values by up to 6%.", "In 16 polar cells VASP, along our DFT code's patterns of shifts, differed on average by 2.9% in the ions' part of ε33, 3.7% in e33 and 0.6% in C33.", "In 3 doped hafnias, the standard deviation between two or three quasi-random arrangements was 0 to 2% in the monoclinic phase's mean static permittivity, 1 to 5% in the polar one's, 18 to 39% in the tetragonal one's and 7 to 43% in e33.", "In 5 doped zirconias, the standard deviation between two or three quasi-random arrangements was 0 to 1% in the monoclinic phase's mean static permittivity, 1 to 10% in the polar one's, 2 to 7% in the tetragonal one's and 3 to 32% in e33."], "doubts": ["Some of these results are doubtful; see the notes after them."], "phases": {"polar orthorhombic (Pca2₁)": {"mean_static_permittivity": {"r²SCAN+rVV10": 28.1, "r²SCAN": 29.0, "PBEsol": 29.6, "LDA": 28.1}, "static_permittivity_normal_to_the_film": {"r²SCAN+rVV10": 27.5, "r²SCAN": 28.0, "PBEsol": 28.7, "LDA": 28.6}, "static_permittivity_11_22_33": {"r²SCAN+rVV10": [22.1, 29.9, 32.4], "r²SCAN": [22.3, 31.4, 33.5], "PBEsol": [23.5, 32.0, 33.2], "LDA": [22.5, 30.0, 32.0]}, "mean_optical_permittivity": {"r²SCAN+rVV10": 5.0, "r²SCAN": 4.97, "PBEsol": 5.45, "LDA": 5.44}, "e33_C_per_m2": {"r²SCAN+rVV10": -1.3, "r²SCAN": -1.26, "PBEsol": -1.23, "LDA": -1.23}, "e31_C_per_m2": {"r²SCAN+rVV10": -2.28, "r²SCAN": -2.79, "PBEsol": -2.16, "LDA": -1.22}, "e32_C_per_m2": {"r²SCAN+rVV10": -2.1, "r²SCAN": -2.13, "PBEsol": -1.98, "LDA": -1.85}, "e15_C_per_m2": {"r²SCAN+rVV10": -0.3, "r²SCAN": -0.4, "PBEsol": -0.31, "LDA": -0.11}, "e24_C_per_m2": {"r²SCAN+rVV10": 0.77, "r²SCAN": 0.71, "PBEsol": 0.8, "LDA": 0.95}, "d33f_pm_per_V": {"r²SCAN+rVV10": 1.01, "r²SCAN": 0.41, "PBEsol": 1.16, "LDA": 3.88}, "C11_C22_C33_GPa": {"r²SCAN+rVV10": [269, 355, 363], "r²SCAN": [237, 351, 359], "PBEsol": [264, 343, 349], "LDA": [303, 365, 368]}, "C23_C13_C12_GPa": {"r²SCAN+rVV10": [113, 75, 96], "r²SCAN": [111, 62, 82], "PBEsol": [112, 77, 96], "LDA": [122, 95, 120]}, "C44_C55_C66_GPa": {"r²SCAN+rVV10": [71, 57, 91], "r²SCAN": [69, 49, 85], "PBEsol": [66, 54, 86], "LDA": [68, 61, 93]}, "gap_eV": {"r²SCAN+rVV10": 3.87, "r²SCAN": 3.94, "PBEsol": 3.48, "LDA": 3.45, "HSE06": 5.04}, "lattice_constants_A": {"r²SCAN+rVV10": [5.319, 5.1, 5.122], "r²SCAN": [5.338, 5.111, 5.135], "PBEsol": [5.304, 5.09, 5.109], "LDA": [5.253, 5.055, 5.069]}, "what_explains_them_in_r²SCAN+rVV10": {"angles_deg": [91.5, 91.4, 91.2], "volume_per_cation_site_A3": 34.7, "density_g_per_cm3": 5.834, "by_element": {"Zn": {"coordination": 5.0, "bond_A": 2.098, "bader_charge_e": 1.36, "mean_born_charge_e": 2.41, "shift_against_O_pm_per_MV_per_cm": 1.08, "shift_against_O_pm_per_percent_of_strain": -2.21}, "Zr": {"coordination": 6.5, "bond_A": 2.149, "bader_charge_e": 2.69, "mean_born_charge_e": 5.34, "shift_against_O_pm_per_MV_per_cm": 1.19, "shift_against_O_pm_per_percent_of_strain": -0.99}, "O": {"coordination": 3.3, "bond_A": 2.149, "bader_charge_e": -1.34, "mean_born_charge_e": -2.67}}, "mean_stress_in_the_plane_GPa": 6.2, "anions'_mean_polar_shift_A": 0.243, "vacancies'_and_guest_anions'_sites": [{"what": "anion vacancy", "bonded_sites": ["Zn", "Zr", "Zr"], "nearest_dopant_A": 2.0}], "effective_polar_frequency_per_cm": 278, "ions'_part_of_the_permittivity_33": {"linear": 27.5, "between fields of ±1 MV/cm": 27.6}, "with_the_ions_clamped": {"e33_C_per_m2": 0.6, "C33_GPa": 404}, "ions'_part_of_e33_C_per_m2": {"linear": -1.89, "between strains of ±0.5%": -1.9}}}, "tetragonal (P4₂/nmc)": {"orientation": "It has its fourfold axis at about 55° to the film's normal.", "mean_static_permittivity": {"r²SCAN+rVV10": 35.5, "r²SCAN": 35.0, "PBEsol": 36.7, "LDA": 39.4}, "static_permittivity_normal_to_the_film": {"r²SCAN+rVV10": 30.0, "r²SCAN": 30.3, "PBEsol": 30.6, "LDA": 31.1}, "static_permittivity's_principal_values": {"r²SCAN+rVV10": [20.2, 38.9, 47.3], "r²SCAN": [20.3, 37.9, 46.8], "PBEsol": [21.9, 38.2, 49.9], "LDA": [21.1, 39.9, 57.4]}, "mean_optical_permittivity": {"r²SCAN+rVV10": 4.99, "r²SCAN": 4.96, "PBEsol": 5.44, "LDA": 5.46}, "gap_eV": {"r²SCAN+rVV10": 4.28, "r²SCAN": 4.27, "PBEsol": 3.78, "LDA": 3.8, "HSE06": 5.43}, "lattice_constants_A": {"r²SCAN+rVV10": [5.24, 5.107, 5.121], "r²SCAN": [5.26, 5.117, 5.133], "PBEsol": [5.221, 5.094, 5.111], "LDA": [5.163, 5.069, 5.071]}, "share_of_Hf_and_Zr_with_eight_bonds_of_those_that_vacancies_allow": {"r²SCAN+rVV10": 0.44, "r²SCAN": 0.22, "PBEsol": 0.26, "LDA": 0.66}, "what_explains_them_in_r²SCAN+rVV10": {"angles_deg": [91.5, 92.3, 92.0], "volume_per_cation_site_A3": 34.19, "density_g_per_cm3": 5.92, "by_element": {"Zn": {"coordination": 3.9, "bond_A": 1.982, "bader_charge_e": 1.35, "mean_born_charge_e": 2.32, "shift_against_O_pm_per_MV_per_cm": 2.97}, "Zr": {"coordination": 6.4, "bond_A": 2.143, "bader_charge_e": 2.69, "mean_born_charge_e": 5.36, "shift_against_O_pm_per_MV_per_cm": 1.73}, "O": {"coordination": 3.2, "bond_A": 2.14, "bader_charge_e": -1.35, "mean_born_charge_e": -2.67}}, "mean_stress_in_the_plane_GPa": 2.5, "anions'_mean_tetragonal_shift_along_a_b_c_A": [0.3, 0.02, 0.03], "vacancies'_and_guest_anions'_sites": [{"what": "anion vacancy", "bonded_sites": ["Zn", "Zr", "Zr", "Zr"], "nearest_dopant_A": 2.1}], "effective_polar_frequency_per_cm": 243, "ions'_part_of_the_permittivity_33": {"linear": 39.6, "between fields of ±1 MV/cm": 40.5}}}, "monoclinic (P2₁/c)": {"orientation": "It has its long axis (when stress-free) at about 55° to the film's normal, its twofold axis at about 55° to the film's normal and the normal within its obtuse angle.", "mean_static_permittivity": {"r²SCAN+rVV10": 21.3, "r²SCAN": 21.7, "PBEsol": 22.1, "LDA": 20.9}, "static_permittivity_normal_to_the_film": {"r²SCAN+rVV10": 22.4, "r²SCAN": 22.8, "PBEsol": 23.2, "LDA": 21.8}, "static_permittivity's_principal_values": {"r²SCAN+rVV10": [18.5, 22.2, 23.2], "r²SCAN": [18.5, 22.9, 23.7], "PBEsol": [18.9, 23.3, 24.3], "LDA": [18.3, 21.6, 22.8]}, "mean_optical_permittivity": {"r²SCAN+rVV10": 4.99, "r²SCAN": 4.96, "PBEsol": 5.43, "LDA": 5.42}, "gap_eV": {"r²SCAN+rVV10": 3.94, "r²SCAN": 4.04, "PBEsol": 3.53, "LDA": 3.48, "HSE06": 5.11}, "lattice_constants_A": {"r²SCAN+rVV10": [5.13, 5.338, 4.982], "r²SCAN": [5.151, 5.348, 4.993], "PBEsol": [5.118, 5.331, 4.966], "LDA": [5.069, 5.295, 4.93]}, "what_explains_them_in_r²SCAN+rVV10": {"angles_deg": [90.3, 95.3, 90.7], "volume_per_cation_site_A3": 33.96, "density_g_per_cm3": 5.962, "by_element": {"Zn": {"coordination": 5.6, "bond_A": 2.124, "bader_charge_e": 1.37, "mean_born_charge_e": 2.5, "shift_against_O_pm_per_MV_per_cm": 0.72}, "Zr": {"coordination": 6.6, "bond_A": 2.138, "bader_charge_e": 2.68, "mean_born_charge_e": 5.29, "shift_against_O_pm_per_MV_per_cm": 0.62}, "O": {"coordination": 3.4, "bond_A": 2.135, "bader_charge_e": -1.34, "mean_born_charge_e": -2.64}}, "mean_stress_in_the_plane_GPa": -1.3, "vacancies'_and_guest_anions'_sites": [{"what": "anion vacancy", "bonded_sites": ["Zn", "Zr", "Zr"], "nearest_dopant_A": 2.1}], "effective_polar_frequency_per_cm": 335, "ions'_part_of_the_permittivity_33": {"linear": 17.3, "between fields of ±1 MV/cm": 17.4}}}}, "changes": {"from": "ZrO2 with Zn on 3.12% of the cation sites and compensating vacancies on 1.56% of the O sites, as a (111) film at 0% biaxial strain", "the polar phase's static permittivity normal to the film": {"r²SCAN+rVV10": 2.1, "r²SCAN": 1.9, "PBEsol": 2.0, "LDA": 3.6, "methods_agree_on_the_sign": "yes"}, "the polar phase's e33, in C/m²": {"r²SCAN+rVV10": 0.25, "r²SCAN": 0.09, "PBEsol": 0.22, "LDA": 0.47, "methods_agree_on_the_sign": "yes"}, "the polar phase's d33 with its plane clamped, in pm/V": {"r²SCAN+rVV10": 3.21, "r²SCAN": 2.86, "PBEsol": 3.2, "LDA": 5.51, "methods_agree_on_the_sign": "yes"}, "the tetragonal phase's static permittivity normal to the film, with its fourfold axis at about 55° to the film's normal": {"r²SCAN+rVV10": -15.8, "r²SCAN": -21.0, "PBEsol": -18.0, "LDA": -7.5, "methods_agree_on_the_sign": "yes"}}, "r²SCAN+rVV10_structure_of_the_polar_phase": {"cell_A": [[10.635, -0.121, -0.151], [-0.102, 10.198, -0.151], [-0.102, -0.121, 10.242]], "fractional_positions": {"Zn": "0.9647 0.9795 0.9808", "Zr": "0.9844 0.9897 0.5041; 0.0128 0.7619 0.7551; 0.0143 0.7601 0.2470; 0.9848 0.4890 0.9971; 0.9840 0.4954 0.5038; 0.0139 0.2567 0.7480; 0.0054 0.2635 0.2622; 0.7660 0.9943 0.7501; 0.7733 0.9938 0.2474; 0.7372 0.7586 0.0015; 0.7354 0.7587 0.5006; 0.7650 0.4935 0.7513; 0.7669 0.4970 0.2495; 0.7396 0.2549 0.0022; 0.7348 0.2558 0.5007; 0.4861 0.9881 0.0013; 0.4840 0.9887 0.5020; 0.5141 0.7562 0.7476; 0.5146 0.7578 0.2510; 0.4903 0.4933 0.9995; 0.4836 0.4898 0.4983; 0.5155 0.2575 0.7476; 0.5167 0.2555 0.2487; 0.2626 0.9921 0.7567; 0.2645 0.9923 0.2545; 0.2348 0.7592 0.0036; 0.2334 0.7578 0.5030; 0.2644 0.4987 0.7487; 0.2639 0.4931 0.2463; 0.2535 0.2606 0.9898; 0.2359 0.2561 0.4999", "O": "0.8544 0.8519 0.8663; 0.8862 0.8582 0.6234; 0.8613 0.8607 0.3741; 0.8857 0.8543 0.1240; 0.9324 0.5929 0.8275; 0.8178 0.5942 0.5756; 0.9318 0.5964 0.3289; 0.8186 0.5925 0.0734; 0.8618 0.3566 0.8747; 0.8869 0.3600 0.6248; 0.8612 0.3591 0.3747; 0.8919 0.3634 0.1272; 0.9308 0.0960 0.8181; 0.8171 0.0933 0.5741; 0.9329 0.0963 0.3337; 0.8426 0.1058 0.0833; 0.6092 0.8914 0.8757; 0.6356 0.8917 0.6248; 0.6116 0.8918 0.3765; 0.6393 0.8951 0.1241; 0.6788 0.6544 0.8237; 0.5689 0.6572 0.5722; 0.6808 0.6575 0.3232; 0.5705 0.6587 0.0764; 0.6139 0.3916 0.8745; 0.6365 0.3915 0.6241; 0.6115 0.3913 0.3750; 0.6417 0.3904 0.1239; 0.6793 0.1547 0.8276; 0.5703 0.1558 0.5759; 0.6832 0.1568 0.3220; 0.5735 0.1541 0.0759; 0.3600 0.8601 0.8769; 0.3852 0.8608 0.6281; 0.3614 0.8574 0.3768; 0.3909 0.8602 0.1263; 0.4319 0.5968 0.8275; 0.3203 0.5960 0.5769; 0.4306 0.5923 0.3233; 0.3178 0.5887 0.0734; 0.3662 0.3631 0.8690; 0.3876 0.3589 0.6220; 0.3577 0.3592 0.3706; 0.3951 0.3597 0.1208; 0.4272 0.1009 0.8340; 0.3178 0.0946 0.5780; 0.4319 0.0957 0.3291; 0.3092 0.0944 0.0776; 0.1103 0.8916 0.8847; 0.1345 0.8935 0.6304; 0.1116 0.8905 0.3813; 0.1457 0.8793 0.1367; 0.1797 0.6588 0.8253; 0.0703 0.6583 0.5794; 0.1824 0.6529 0.3287; 0.0752 0.6439 0.0828; 0.1163 0.3935 0.8759; 0.1382 0.3929 0.6234; 0.1092 0.3948 0.3756; 0.1374 0.3524 0.1235; 0.1775 0.1562 0.8293; 0.0701 0.1589 0.5737; 0.1745 0.1554 0.3200"}}, "notes_on_the_results": {"doubts": ["In every method the tetragonal cell has distorted with the cell's own period, and only 22 to 66% of the Hf and Zr that could have eight bonds keep them. That can halve its permittivity."]}, "run_times": ["one phase's search with PET-MAD, and its r²SCAN+rVV10 relaxations in our DFT code, 6 runs (95 atoms): 318 to 1,210 s each on 8 vCPUs (AMD EPYC).", "one phase's r²SCAN+rVV10 relaxations in our DFT code as a clamped film, with starts and steps from PET-MAD, 3 runs (95 atoms): 150 to 428 s each on 8 vCPUs (AMD EPYC).", "r²SCAN+rVV10 relaxations and responses to fields and strains, for 3 phases, in our DFT code (95 atoms): 2,952 s on 16 vCPUs (Intel Xeon).", "the phases relaxed again in r²SCAN, in our DFT code, with steps from PET-MAD (95 atoms): 221 s on 8 vCPUs (AMD EPYC).", "r²SCAN relaxations and responses to fields and strains, for 3 phases, in our DFT code (95 atoms): 1,652 s on 16 vCPUs (Intel Xeon).", "the phases relaxed again in PBEsol, in our DFT code, with steps from PET-MAD (95 atoms): 129 s on 8 vCPUs (AMD EPYC).", "PBEsol relaxations and responses to fields and strains, for 3 phases, in our DFT code (95 atoms): 3,958 s on 16 vCPUs (Intel Xeon).", "the phases relaxed again in LDA, in our DFT code, with steps from PET-MAD (95 atoms): 687 s on 8 vCPUs (Intel Xeon).", "LDA relaxations and responses to fields and strains, for 3 phases, in our DFT code (95 atoms): 810 s on 16 vCPUs (AMD EPYC).", "HSE06 single points in our DFT code, with a search for lower electronic states (95 atoms): 24 s on one H100."]}